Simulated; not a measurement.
{"material": "amorphous Sn₅₄Ga₃₇Si₉ oxide", "family": "amorphous oxide semiconductors", "design": {"base": "Sn", "second": "Si", "second_percent": 9, "third": "Ga", "third_percent": 37, "fourth": null, "fourth_percent": 0}, "nominal_atomic_percent": {"Ga": 13.14, "O": 64.48, "Si": 3.2, "Sn": 19.18}, "method": "One cell of this glass, which learned potentials quenched from the melt and DFT then relaxed. One cell's values scatter about the glass's. Springs kept the hot anions from pairing. So fast a quench leaves more disorder than a real glass has, and the composition may really crystallise or unmix. VASP then calculated the cells in r²SCAN+rVV10 at one k-point, without spin. A cell counts as relaxed if no force is over 0.15 eV/Å. A learned potential proposes how the ions follow a strain or a field, and directions in which it slides are pinned. That can leave one cell's modulus a fifth too high. The moduli are Voigt's averages, an upper bound. Neighbours are counted within 1.32 times the cation's usual distance to its three nearest anions, and their means are over the cations. The mean bond length averages each kind of bond's median. The formation energy is from the elements' crystals and molecules, whose runs had their own cutoff and k-meshes, with no correction. The electrons' responses are plain r²SCAN's. ε∞ is from our DFT code, by perturbation theory on a 3×3×3 mesh, with the cells as VASP had relaxed them. The ions' part of κ is VASP's, with Born charges from a finite field at one k-point. The spectrum is VASP's, of independent electrons on a 3×3×3 mesh, with the empty bands raised by HSE06's shift. Tauc's line is fitted where α is 30,000 to 200,000 per cm, and no gap is given where it ends well below the cells' lowest transitions. The index is at 633 nm, from our DFT code's ε∞, with that spectrum's dispersion.", "check_against_measurements": {"summary": "Against measurements on dense films and bulk glasses of oxides and oxynitrides, this method's mean error, and its root-mean-square error in a change, were: density 1% low and 5% (45 cases); Young's modulus 18% low and 21% (29 cases); index 1% high and 3% (34 cases); dielectric constant κ 3% low and 37% (76 cases); Tauc gap 13% low and 23% (31 cases, and 1 with no value). Over amorphous materials of all sorts, they were 1% high and 2% for 50 bond lengths, and 1% high and 13% for 53 coordination numbers. No formation energy or thermal conductivity was compared. Those cases had ε∞ from VASP's finite field at one k-point, so the index and κ with our DFT code's ε∞ haven't been compared with measurements.", "properties": {"density": {"bar": "met", "least_change_taken_as_resolved": "12%"}, "Young's modulus": {"bar": "missed, with an error in a change of 21% (23% among films), against a bar of 11% and 64% for predicting no change", "least_change_taken_as_resolved": "26%"}, "refractive index": {"bar": "missed, with an error in a change of 4.1% among films, against a bar of 3.5% and 19% for predicting no change", "least_change_taken_as_resolved": "7%"}, "dielectric constant κ": {"bar": "missed, with an error in a change of 37% (45% among films), against a bar of 15% and 90% for predicting no change", "least_change_taken_as_resolved": "57%"}, "mean bond length": {"bar": "missed, with an error in a change of 2.7% among films, against a bar of 2% and 22% for predicting no change", "least_change_taken_as_resolved": "4%"}, "mean coordination number": {"bar": "missed, with an error in a change of 13% (15% among films), against a bar of 10% and 69% for predicting no change", "least_change_taken_as_resolved": "17%"}}}, "atoms_in_the_cell": {"Ga": 14, "O": 65, "Si": 3, "Sn": 19}, "density_g_per_cm3": 5.818, "youngs_modulus_gpa": 112.334, "mean_coordination": 5.167, "mean_bond_length_angstrom": 1.977, "formation_energy_ev_per_atom": -1.922, "static_dielectric_constant": 13.023, "refractive_index": 2.014, "bulk_modulus_gpa": 95.791, "shear_modulus_gpa": 43.055, "electronic_dielectric_constant": 3.899, "hse06_gap_between_levels_at_gamma_ev": 2.591, "failures": [], "structure_from_the_learned_potential": {"cubic_cell_side_angstrom": 10.77, "positions_angstrom": {"Ga": [[6.108, 1.721, 4.143], [6.833, 8.75, 10.451], [3.435, 6.803, 6.779], [0.251, 10.13, 6.169], [1.823, 1.369, 7.952], [4.844, 10.128, 1.944], [3.468, 1.559, 0.065], [5.629, 4.422, 9.494], [7.035, 3.29, 1.64], [9.464, 10.04, 9.406], [8.227, 2.031, 7.817], [5.05, 4.413, 4.541], [8.988, 0.214, 1.67], [6.46, 5.91, 6.639]], "O": [[0.807, 7.724, 10.328], [1.287, 5.06, 10.377], [0.757, 3.676, 5.039], [6.75, 4.956, 5.027], [4.912, 5.61, 2.902], [6.425, 2.015, 8.339], [2.987, 3.076, 1.137], [2.836, 7.078, 4.43], [9.197, 5.462, 10.285], [8.583, 5.938, 6.422], [2.173, 1.835, 3.745], [8.937, 8.797, 5.312], [10.012, 6.888, 8.196], [4.814, 5.576, 10.759], [8.195, 8.698, 9.086], [7.582, 5.022, 1.705], [7.511, 7.277, 0.779], [0.045, 1.098, 5.838], [6.984, 10.281, 6.415], [1.695, 6.214, 6.604], [8.071, 6.894, 3.57], [8.65, 9.545, 2.891], [2.923, 6.863, 1.107], [1.874, 0.797, 0.722], [3.987, 8.617, 6.901], [8.467, 0.75, 9.11], [10.318, 1.075, 2.862], [5.837, 3.141, 3.037], [10.468, 6.303, 4.392], [7.972, 1.784, 1.187], [3.19, 10.147, 4.873], [4.718, 5.773, 6.086], [5.341, 8.457, 1.134], [6.799, 7.729, 6.841], [3.353, 1.617, 9.009], [6.914, 5.203, 8.333], [5.256, 2.636, 5.508], [0.817, 8.308, 2.266], [5.866, 8.362, 3.893], [5.883, 10.256, 9.452], [4.978, 0.809, 0.776], [0.175, 4.484, 8.158], [1.705, 5.133, 2.542], [4.383, 4.019, 8.254], [2.632, 2.251, 6.48], [7.582, 10.221, 0.571], [3.03, 9.688, 2.121], [10.138, 9.571, 7.675], [8.673, 2.912, 6.318], [5.682, 0.069, 3.442], [3.074, 9.35, 10.16], [10.65, 3.15, 1.019], [9.818, 6.503, 1.774], [3.045, 6.753, 8.668], [4.499, 0.243, 7.04], [0.595, 9.04, 4.722], [7.832, 1.002, 4.327], [3.155, 4.133, 4.631], [8.851, 3.269, 9.109], [1.91, 10.386, 7.178], [6.123, 3.12, 10.741], [10.298, 10.189, 0.3], [9.079, 3.592, 3.556], [5.631, 7.802, 9.22], [0.449, 1.638, 9.018]], "Si": [[8.554, 6.009, 0.853], [3.342, 10.068, 6.441], [2.168, 2.834, 5.013]], "Sn": [[5.823, 9.328, 7.721], [1.546, 5.55, 4.631], [10.768, 3.372, 9.864], [1.149, 2.108, 2.069], [1.473, 9.532, 0.524], [3.583, 4.954, 1.517], [9.542, 2.03, 4.681], [6.766, 1.108, 10.322], [4.66, 2.27, 7.419], [8.771, 8.094, 7.188], [8.661, 5.217, 4.52], [2.325, 8.814, 3.719], [0.907, 6.404, 1.101], [3.991, 7.568, 10.295], [9.841, 8.073, 3.554], [8.949, 5.082, 8.25], [6.302, 7.059, 2.494], [7.213, 9.745, 4.485], [1.101, 6.268, 8.656]]}}, "structure_relaxed_by_dft": {"cubic_cell_side_angstrom": 10.753, "positions_angstrom": {"Ga": [[6.106, 1.731, 4.16], [6.821, 8.739, 10.439], [3.422, 6.792, 6.745], [0.235, 10.096, 6.145], [1.794, 1.335, 7.926], [4.857, 10.11, 1.958], [3.465, 1.546, 0.066], [5.618, 4.421, 9.478], [7.022, 3.294, 1.656], [9.467, 10.032, 9.394], [8.194, 2.023, 7.795], [5.033, 4.409, 4.539], [8.974, 0.224, 1.676], [6.452, 5.908, 6.621]], "O": [[0.798, 7.712, 10.302], [1.297, 5.036, 10.354], [0.726, 3.625, 4.991], [6.745, 4.953, 4.999], [4.892, 5.617, 2.906], [6.395, 2.036, 8.334], [2.987, 3.072, 1.138], [2.838, 7.058, 4.45], [9.177, 5.465, 10.254], [8.572, 5.934, 6.409], [2.2, 1.809, 3.723], [8.948, 8.795, 5.322], [10.012, 6.855, 8.167], [4.82, 5.58, 10.751], [8.193, 8.676, 9.084], [7.534, 5.047, 1.691], [7.525, 7.303, 0.791], [0.044, 1.096, 5.846], [7.001, 10.287, 6.426], [1.678, 6.174, 6.589], [8.065, 6.9, 3.569], [8.65, 9.543, 2.902], [2.913, 6.852, 1.104], [1.864, 0.791, 0.724], [3.993, 8.6, 6.871], [8.436, 0.739, 9.092], [10.314, 1.091, 2.868], [5.799, 3.143, 3.037], [10.453, 6.291, 4.386], [7.98, 1.802, 1.186], [3.191, 10.128, 4.844], [4.707, 5.746, 6.069], [5.324, 8.433, 1.132], [6.789, 7.733, 6.815], [3.325, 1.616, 8.989], [6.909, 5.196, 8.32], [5.242, 2.651, 5.521], [0.818, 8.284, 2.258], [5.867, 8.361, 3.887], [5.869, 10.254, 9.439], [4.976, 0.806, 0.786], [0.186, 4.441, 8.137], [1.701, 5.12, 2.538], [4.347, 4.035, 8.246], [2.612, 2.239, 6.468], [7.548, 10.214, 0.599], [3.033, 9.666, 2.109], [10.139, 9.543, 7.677], [8.682, 2.948, 6.321], [5.684, 0.077, 3.459], [3.059, 9.343, 10.125], [10.638, 3.162, 1.02], [9.806, 6.475, 1.774], [3.039, 6.751, 8.646], [4.498, 0.246, 7.016], [0.607, 9.017, 4.7], [7.841, 1.022, 4.35], [3.129, 4.118, 4.629], [8.826, 3.252, 9.109], [1.906, 10.345, 7.152], [6.096, 3.119, 10.739], [10.282, 10.179, 0.319], [9.033, 3.592, 3.527], [5.623, 7.79, 9.192], [0.421, 1.585, 9.014]], "Si": [[8.538, 6.013, 0.842], [3.345, 10.049, 6.414], [2.157, 2.804, 4.995]], "Sn": [[5.815, 9.326, 7.709], [1.537, 5.523, 4.619], [10.745, 3.333, 9.842], [1.157, 2.116, 2.065], [1.47, 9.51, 0.523], [3.589, 4.946, 1.512], [9.553, 2.061, 4.679], [6.752, 1.118, 10.316], [4.628, 2.28, 7.419], [8.76, 8.079, 7.193], [8.649, 5.22, 4.505], [2.338, 8.781, 3.7], [0.902, 6.381, 1.087], [3.984, 7.565, 10.274], [9.833, 8.062, 3.546], [8.942, 5.05, 8.222], [6.298, 7.048, 2.493], [7.221, 9.744, 4.493], [1.107, 6.236, 8.64]]}}, "run_times": ["r²SCAN response to a field in our DFT code, 4 runs (99 to 104 atoms): 28 to 38 s each on one H100."]}